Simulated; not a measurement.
{"formula": "C14H10FNO2", "space_group": "P-1", "property": "electric field gradients and quadrupole couplings", "method": {"name": "r²SCAN+rVV10", "program": "dft", "known_error": "In our tests on 74 crystals, 83 quadrupole couplings of various elements lay typically 10% from the measured ones, and within 25% four times in five, though small ones can be far off."}, "notes": ["The gradients are for atoms at rest. Vzz is the tensor's principal value of largest size. A coupling is the size of eQVzz/h, for the isotope's tabulated quadrupole moment Q (Stone, IAEA, INDC(NDS)-0833, 2021). A site's number counts its element's sites in the structure's order.", "Our tests had no ²H, and no ¹⁴N in a molecule. Where water or a CH₃, NH₃ or NH₄ group turns, a measured coupling is an average, and can be far smaller.", "The remaining notes are on the crystal's structure and ground state.", "In a crystal of molecules, the gap in r²SCAN+rVV10 was typically 35 to 45% narrower than by G₀W₀ in our tests."], "caution": "Some of these results are doubtful; see the notes after them.", "values": {"sites": {"C1": {"Vzz_1e21_V_per_m2": 2.78, "asymmetry": 0.09}, "C2": {"Vzz_1e21_V_per_m2": 1.88, "asymmetry": 0.45}, "C3": {"Vzz_1e21_V_per_m2": 4.33, "asymmetry": 0.75}, "C4": {"Vzz_1e21_V_per_m2": 2.09, "asymmetry": 0.24}, "C5": {"Vzz_1e21_V_per_m2": 2.72, "asymmetry": 0.14}, "C6": {"Vzz_1e21_V_per_m2": 2.77, "asymmetry": 0.57}, "C7": {"Vzz_1e21_V_per_m2": 3.67, "asymmetry": 0.09}, "C8": {"Vzz_1e21_V_per_m2": -3.49, "asymmetry": 0.93}, "C9": {"Vzz_1e21_V_per_m2": 2.06, "asymmetry": 0.67}, "C10": {"Vzz_1e21_V_per_m2": -2.47, "asymmetry": 0.3}, "C11": {"Vzz_1e21_V_per_m2": 3.1, "asymmetry": 0.02}, "C12": {"Vzz_1e21_V_per_m2": 3.16, "asymmetry": 0.15}, "C13": {"Vzz_1e21_V_per_m2": 2.36, "asymmetry": 0.26}, "C14": {"Vzz_1e21_V_per_m2": 4.69, "asymmetry": 0.62}, "H1": {"Vzz_1e21_V_per_m2": 2.82, "asymmetry": 0.1, "isotope": "2H", "quadrupole_coupling_size_MHz": 0.195, "highest_NQR_line_MHz": 0.151}, "H2": {"Vzz_1e21_V_per_m2": 2.53, "asymmetry": 0.02, "isotope": "2H", "quadrupole_coupling_size_MHz": 0.175, "highest_NQR_line_MHz": 0.132}, "H3": {"Vzz_1e21_V_per_m2": 2.9, "asymmetry": 0.07, "isotope": "2H", "quadrupole_coupling_size_MHz": 0.201, "highest_NQR_line_MHz": 0.154}, "H4": {"Vzz_1e21_V_per_m2": 2.93, "asymmetry": 0.08, "isotope": "2H", "quadrupole_coupling_size_MHz": 0.202, "highest_NQR_line_MHz": 0.156}, "H5": {"Vzz_1e21_V_per_m2": 2.87, "asymmetry": 0.04, "isotope": "2H", "quadrupole_coupling_size_MHz": 0.199, "highest_NQR_line_MHz": 0.151}, "H6": {"Vzz_1e21_V_per_m2": 2.84, "asymmetry": 0.04, "isotope": "2H", "quadrupole_coupling_size_MHz": 0.197, "highest_NQR_line_MHz": 0.149}, "H7": {"Vzz_1e21_V_per_m2": 2.79, "asymmetry": 0.06, "isotope": "2H", "quadrupole_coupling_size_MHz": 0.193, "highest_NQR_line_MHz": 0.147}, "H8": {"Vzz_1e21_V_per_m2": 2.86, "asymmetry": 0.05, "isotope": "2H", "quadrupole_coupling_size_MHz": 0.198, "highest_NQR_line_MHz": 0.151}, "H9": {"Vzz_1e21_V_per_m2": 3.27, "asymmetry": 0.22, "isotope": "2H", "quadrupole_coupling_size_MHz": 0.226, "highest_NQR_line_MHz": 0.182}, "H10": {"Vzz_1e21_V_per_m2": 2.92, "asymmetry": 0.07, "isotope": "2H", "quadrupole_coupling_size_MHz": 0.202, "highest_NQR_line_MHz": 0.155}, "O1": {"Vzz_1e21_V_per_m2": 13.7, "asymmetry": 0.51, "isotope": "17O", "quadrupole_coupling_size_MHz": 8.5, "highest_NQR_line_MHz": 2.44}, "O2": {"Vzz_1e21_V_per_m2": -14.0, "asymmetry": 0.16, "isotope": "17O", "quadrupole_coupling_size_MHz": 8.65, "highest_NQR_line_MHz": 2.58}, "N": {"Vzz_1e21_V_per_m2": -10.0, "asymmetry": 0.28, "Vzz_axis": "at 83° to the line to its nearest atom, an H", "isotope": "14N", "quadrupole_coupling_size_MHz": 4.95, "highest_NQR_line_MHz": 4.06}, "F": {"Vzz_1e21_V_per_m2": 27.2, "asymmetry": 0.12}}}, "structure": {"cell": {"a": 6.868, "b": 7.901, "c": 9.856, "alpha": 90.2, "beta": 83.18, "gamma": 74.99}, "sites": [["C", "2i", 0.0514, 0.2145, 0.4885], ["C", "2i", 0.0844, 0.3311, 0.3883], ["C", "2i", 0.1801, 0.5762, 0.1847], ["C", "2i", 0.1964, 0.1462, 0.5746], ["C", "2i", 0.2135, 0.8977, 0.1779], ["C", "2i", 0.2183, 0.737, 0.1192], ["C", "2i", 0.239, 0.0305, 0.0907], ["C", "2i", 0.2507, 0.5285, 0.9466], ["C", "2i", 0.2524, 0.7094, 0.9785], ["C", "2i", 0.2666, 0.3814, 0.3719], ["C", "2i", 0.2702, 1.0036, 0.9487], ["C", "2i", 0.2793, 0.841, 0.8906], ["C", "2i", 0.3799, 0.1923, 0.5584], ["C", "2i", 0.4119, 0.3043, 0.4568], ["H", "2i", 0.034, 0.6152, 0.6751], ["H", "2i", 0.0206, 0.5965, 0.2258], ["H", "2i", 0.0918, 0.8206, 0.5007], ["H", "2i", 0.1684, 0.0569, 0.6532], ["H", "2i", 0.1875, 0.9219, 0.2877], ["H", "2i", 0.2343, 0.1582, 0.1331], ["H", "2i", 0.2885, 0.1117, 0.8851], ["H", "2i", 0.3043, 0.816, 0.7808], ["H", "2i", 0.4539, 0.5146, 0.2652], ["H", "2i", 0.4979, 0.1415, 0.6225], ["O", "2i", 0.208, 0.451, 0.0638], ["O", "2i", 0.2834, 0.4504, 0.8361], ["N", "2i", 0.3081, 0.5054, 0.2819], ["F", "2i", 0.4067, 0.655, 0.5638]], "relaxed_in": "r²SCAN+rVV10", "starting_structure": "a measured one from the Crystallography Open Database"}, "ground_state": {"method": "r²SCAN+rVV10", "program": "dft", "energy_above_hull_meV_per_atom": 246, "magnetic_order": "none"}, "notes_on_the_results": {"notes": ["By Löwdin's projections, N's p orbital along the axis of Vzz holds 1.68 electrons, and the two across it 1.21 each on average. These counts move charge from anions to cations, so they compare only between sites with like neighbours, and to about 0.03 electron. In our tests such counts followed large changes of a gradient, but not always those of about 10%.", "Where the asymmetry is near 1, Vzz's sign and axis say little.", "The remaining notes are on the crystal's structure and ground state.", "Its volume ends 7% smaller than in the measured structure from which it began. The calculation leaves out thermal and zero-point expansion."]}, "run_times": {"this_property": ["r²SCAN+rVV10 single point with electric field gradients (56 atoms, 80 k-points): 36 s on 16 vCPUs (Intel Xeon).", "r²SCAN+rVV10 single point (56 atoms, 80 k-points): 55 s on 16 vCPUs (Intel Xeon).", "Together these used 24 vCPU-minutes."]}}